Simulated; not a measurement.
{"title": "A matched pair for the selective deposition of Mo: Mo(CO)₆, with hexyne as the inhibitor, on W(110) and on Si₃N₄", "precursor": "Mo(CO)₆ [hexacarbonylmolybdenum]", "inhibitor": "hexyne [3-hexyne]", "co-reactant": "H₂ [hydrogen]", "series": ["Selective deposition: each precursor, after hexyne [3-hexyne], on two surfaces. The first is bare W(110), and the second is amorphous Si₃N₄ with 4.3 NH₂ and 4.3 NH per nm²", "Selective deposition: Mo(CO)₆ [hexacarbonylmolybdenum], after each inhibitor, on two surfaces. The first is bare W(110), and the second is amorphous Si₃N₄ with 4.3 NH₂ and 4.3 NH per nm²"], "method": "Plane-wave PAW DFT, on periodic slabs. Learned potentials quenched any glass and proposed the poses and paths, and r²SCAN+rVV10 refined the lowest, so it gives the structures, bond lengths and charges. The other functionals' energies are single points on those structures, with hybrids only where the slab has a gap. A lower pose or path may exist, and only a few sorts of first reaction were searched. On a layer those were up to three sorts at what is left of the surface, and one attack on the inhibitor.", "known_errors": "Such calculations failed our test of whether they predict a measured selectivity. A kinetic rule, which we fixed beforehand, turned their energies into a call of growth on one surface, on the other, or with no selectivity. It was right for 22 of 50 published cases (44%), where always saying “no selectivity” is right for 25. Of the 25 selective cases it got 6 and had 3 backwards, and it called 9 of the other 25 selective. Where all the functionals agreed it was right for 19 of 38. On 24 further cases it got 11, as does that same guess. This tests the slabs, the energies and that rule together, and says nothing of any one energy's accuracy. The simpler comparisons of rates that are given here weren't tested themselves, and neither they nor the methods' agreement should be read as a forecast of whether or where a film grows. Each surface is one small, ideal patch, which is taken to stay as it is. A rate is that of the most reactive site that was found, however scarce, so a face with few such sites can seem as reactive as one with many. Steps, grain boundaries, dirt, later reactions, the precursor's decomposition in the gas and the growth of nuclei are left out, so a ratio of first steps' rates isn't a film's selectivity. This method's transition states missed our check against measurements: r²SCAN+rVV10 put 18 of 19, mostly of small molecules on silicon and metals, lower against the gas than experiments do, and was off by 0.38 eV on average (76% of their mean size, or 3.7 decades in a rate at 250 °C), and rev-vdW-DF2 by 0.30 eV (59%). A second check judged r²SCAN+rVV10's mean errors by pass marks that we fixed beforehand. Its measurements are mostly of small molecules, and its desorptions mostly of weakly bound ones, near 200 K. The 55 free-energy barriers to desorption from metals were 22% off, mostly too high, which passes, but is no better than guessing one value for all (rev-vdW-DF2 was 30% off, mostly too low, and misses). Without Au and Ag r²SCAN+rVV10's error is 32%, which would miss. The 31 on bare oxides and graphite were 18% off, which passes (rev-vdW-DF2 was 29% off, and misses). The 20 prefactors of desorption were 1.5 decades off, mostly too high, which only just passes, but is no better than guessing one value for all. The 16 free-energy barriers to a first reaction on metals were 26% off, mostly too low, which misses (rev-vdW-DF2 was 26% off, mostly too low, and misses). The 14 free-energy barriers to a layer's decomposition on metals were 51% off, mostly too high, which misses, and is no better than guessing one value for all (rev-vdW-DF2 was 50% off, and misses). The worst was four times too high, in a perfect layer that left its fragments no free site, and 3 more layers gave no value. The 10 chances that a precursor reacts at a collision were 4.2 decades off, too high in 8, which misses, and is no better than guessing one value for all (rev-vdW-DF2 was 4.0 decades off, too high in 8, and misses). About half of those references are our estimates from the dose that saturates a face, whereas the calculation is for its best site. The 12 chances that H₂ or CH₄ reacts at a collision with a metal were 1.6 decades off, too high in 12, which passes (rev-vdW-DF2 was 1.0 decades off, too high in 10, and passes). The 43 full layers' densities were 27% off, which misses. On metals the outcome was right for 42 of 43 molecules that react on heating, and 18 of 27 that leave whole, which misses. Another 5 of its slowest cases hadn't ended. No rate was checked for a precursor of Mo, Ru or Hf, on a native oxide, or for any precursor on a layer. The Si₃N₄ slab isn't in its lowest form. The values here count from the slab as it was prepared, unless they say otherwise.", "definitions": "Energies are electronic ones, in eV, with no zero-point term. A binding energy, a top and a reaction energy count from the surface and the molecule apart, and are negative where they lie lower. A reaction's top is its highest saddle, or what stands in for one, and its products may lie higher still. Its barrier is that top above the whole molecule's bound state, as it's given. No barrier was searched between that state and the gas or a path's start, so the desorption barrier is taken as the binding's size. A reaction's values are those of the site where its path was followed, and its product may lie lower at another. A table of the fastest reaction's rates takes each method's own fastest at each temperature. But on a layer each reaction's way in from the gas was followed too, and gives the top where it's the harder step. A layer's loss counts from the intact layer, with any co-reactant apart. It's that of one of the better-held molecules, so a weaker one may go sooner, and the last ones later. A method that has no value for it is given r²SCAN+rVV10's in the fates. Those and the uptakes are a freshly dosed layer's, before any co-reactant. A star marks what is bound to the surface, and ·H a molecule or ligand that has taken up a hydrogen.", "rates": {"about": "Rates are by transition-state theory, from each named method's energies on r²SCAN+rVV10's structures, with a value for each temperature. The spread is the range of the methods' logarithms. rev-vdW-DF2 and optB88-vdW are close kin, so their agreement shows little. Gases are ideal, with their translation, rigid rotation, symmetry number and spin. Calculated vibrations are r²SCAN+rVV10's harmonic ones, of the whole molecule and of the surface's light atoms that it engages. A small imaginary one counts as real, and any under 50 cm⁻¹ is raised to that. Estimated vibrations come from a rule of ours, which turns a gas's rigid motions into soft vibrations and is fitted to calculated ones, so their prefactors are only typical ones. On 919 calculated states, most of them outside that fit, it misses the free energy's thermal part by 12% on average (about 13-fold in a rate at 280 °C), and by far more with bulky ligands, so it's shifted to match a like calculated state where there is one. For a bulky precursor that is bonded or reacting on an insulator's layer, that shift instead comes from fits of ours to how tightly its structure is held, made on about 4,000 calculated states. With each face left out in turn, they miss those states' thermal part by 5% on average (about threefold in a rate at 250 °C). They're less sure in the most crowded states, and at a top that is no saddle. On a conductor's layer the same fits are used, and are less sure, since they were made on insulators. They're corrected there by half of their mean miss on the clean face, for that precursor or else for others. Every site is taken to cover 0.2 nm², to match the calculated one, to ignore its neighbours and to trap each molecule that strikes it while it's empty. Desorption follows from that by detailed balance. “At once” marks a constant over kT/h, about 10¹³ s⁻¹, where this theory fails and no spread is given. A reaction's rate is how fast an unreacted site is converted for good, if that were its only reaction. A product can fall back until its by-product leaves, or until a further step uses it up, which is assumed to take a second. Only the time that a site spends unreacted is counted, so a rate can exceed that step's. A layer's group that leaves as a molecule counts as lost only once it's in the gas. An H atom that splits off an arriving molecule on a metal is assumed not to return. The rate includes the wait for a molecule, so it can't exceed the collisions, and methods that all reach that limit may still differ on the barrier. Tunnelling, other conformers and a weakly bound molecule's free gliding are left out, so the spread isn't the whole error. These are single steps on an ideal face, and not rates of growth.", "celsius": [150, 250, 350], "pressures_Pa": {"precursor": 10, "inhibitor": 100, "co-reactant": 100}}, "surfaces": {"W(110)": {"is": "bare W(110)", "work_function_eV": {"r²SCAN+rVV10": 4.99}}, "Si₃N₄": {"is": "amorphous Si₃N₄ with 4.3 NH₂ and 4.3 NH per nm²", "note": "This is one patch of 1.2 nm² of one glass, whose sites differ from each other and from other patches'. Its top has tetrahedra that share an edge, which may be unusually reactive.", "slab's_band_edges_from_the_vacuum_eV": {"r²SCAN+rVV10": {"highest_filled": -4.53, "lowest_empty": -0.76}, "HSE06-D3(BJ)": {"highest_filled": -5.15, "lowest_empty": -0.75}}}}, "precursor_on_the_clean_surfaces": {"W(110)": {"cell": "1.13 nm², 64 atoms before the gas, 3×3 k-points and 540 eV", "doubts": ["Some of these results are doubtful; see the notes after them."], "whole_molecule": {"held_by": "8 bonds between its C and the face's W, 4 bonds between its Mo and the face's W and 4 bonds between its O and the face's W", "shortest_distances_Å": {"its C to the face's W": 2.01, "its Mo to the face's W": 2.74, "its O to the face's W": 2.05}, "its_most_stretched_bond": "Mo–C, by 27%", "bader_charge_of_the_bound_molecule_e": -3.26, "binding_energy_eV": {"r²SCAN+rVV10": -5.52, "rev-vdW-DF2": -4.76, "optB88-vdW": -4.43, "spread": "1.09 eV (20%)"}, "vibrations": "calculated", "desorption": {"log10_prefactor_per_second_at_250_C": 19.9, "log10_rate_constant_per_second": {"r²SCAN+rVV10": [-46.4, -33.7, -25.1], "rev-vdW-DF2": [-37.3, -26.3, -18.9], "optB88-vdW": [-33.3, -23.1, -16.2], "spread": [13.1, 10.6, 8.9]}}}, "fastest_reaction_by_r²SCAN+rVV10_at_250_C": {"equation": "Mo(CO)₆ → Mo(CO)₅* + CO*", "doubts": ["Some of these results are doubtful; see the notes after them."], "sort": "scission of its Mo–CO bond", "lengths_at_its_top_Å": {"Mo–C, parting": 2.58}, "bader_charge_of_the_gas's_atoms_at_its_end_e": -3.26, "barrier_eV": "Its top lies below the bound state that is given.", "top_eV": {"r²SCAN+rVV10": -5.6, "rev-vdW-DF2": -4.84, "optB88-vdW": -4.5, "spread": "1.10 eV (20%)"}, "reaction_energy_eV": {"r²SCAN+rVV10": -6.22, "rev-vdW-DF2": -5.41, "optB88-vdW": -5.06, "spread": "1.16 eV (19%)"}, "vibrations": "calculated and estimated", "notes_on_the_results": {"doubts": ["A constrained structure stands in for its transition state, so its rate is rough.", "Its reaction energy is that of a lower form of the product, to which no way was calculated."]}}, "log10_rate_of_the_fastest_reaction_per_site_per_second": {"r²SCAN+rVV10": [4.2, 4.2, 4.1], "rev-vdW-DF2": [4.2, 4.1, 4.1], "optB88-vdW": [4.2, 4.1, 4.1], "spread": [0.0, 0.1, 0.0]}, "notes_on_the_results": {"doubts": ["The bound molecule has a bond far longer than in the gas (Mo–C, by 27%), so it's only loosely called whole."]}}, "Si₃N₄": {"cell": "1.16 nm², 105 atoms before the gas, 1×1 k-points and 540 eV", "whole_molecule": {"held_by": "1 hydrogen bond between its O and the face's H", "shortest_distances_Å": {"its O to the face's H": 2.25}, "bader_charge_of_the_bound_molecule_e": -0.04, "binding_energy_eV": {"r²SCAN+rVV10": -0.55, "rev-vdW-DF2": -0.41, "optB88-vdW": -0.62, "HSE06-D3(BJ)": -0.67, "ωB97M-V": -0.6, "spread": "0.26 eV (47%)"}, "vibrations": "calculated", "desorption": {"log10_prefactor_per_second_at_250_C": 16.8, "log10_rate_constant_per_second": {"r²SCAN+rVV10": [11.6, 12.6, "at once"], "rev-vdW-DF2": ["at once", "at once", "at once"], "optB88-vdW": [10.7, 11.9, 12.7], "HSE06-D3(BJ)": [10.1, 11.4, 12.3], "ωB97M-V": [10.9, 12.1, 12.8]}}}, "fastest_reaction_by_r²SCAN+rVV10_at_250_C": {"equation": "Mo(CO)₆ → Mo(CO)₅* + CO", "sort": "loss of its CO to the gas", "lengths_at_its_top_Å": {"Mo–C, parting": 2.66, "Mo–N, forming": 2.89}, "barrier_eV": {"r²SCAN+rVV10": 1.09, "rev-vdW-DF2": 1.07, "optB88-vdW": 1.05, "HSE06-D3(BJ)": 1.16, "ωB97M-V": 1.17, "spread": "0.12 eV (11%)"}, "top_eV": {"r²SCAN+rVV10": 0.54, "rev-vdW-DF2": 0.66, "optB88-vdW": 0.43, "HSE06-D3(BJ)": 0.49, "ωB97M-V": 0.57, "spread": "0.23 eV (43%)"}, "reaction_energy_with_the_by_product_in_the_gas_eV": {"r²SCAN+rVV10": -0.04, "rev-vdW-DF2": 0.04, "optB88-vdW": -0.15, "HSE06-D3(BJ)": -0.2, "ωB97M-V": -0.19, "spread": "0.24 eV"}, "desorption_barrier_of_the_by_product_eV": {"r²SCAN+rVV10": 0.32, "rev-vdW-DF2": 0.29, "optB88-vdW": 0.37, "HSE06-D3(BJ)": 0.35, "ωB97M-V": 0.32, "spread": "0.08 eV (25%)"}, "vibrations": "calculated", "log10_prefactor_per_second_at_250_C": 12.6}, "log10_rate_of_the_fastest_reaction_per_site_per_second": {"r²SCAN+rVV10": [-7.6, -6.2, -5.2], "rev-vdW-DF2": [-9.0, -7.4, -6.2], "optB88-vdW": [-6.2, -5.1, -4.3], "HSE06-D3(BJ)": [-6.9, -5.7, -4.8], "ωB97M-V": [-7.9, -6.4, -5.4], "spread": [2.8, 2.3, 1.9]}, "other_reactions": [{"equation": "Mo(CO)₆ → MoC₆O₆(NH₂)*, with what it took from the face in brackets", "doubts": ["Some of these results are doubtful; see the notes after them."], "r²SCAN+rVV10": {"top_eV": 1.0, "reaction_energy_eV": -0.6}, "notes_on_the_results": {"doubts": ["Its reaction energy is that of a lower form of the product, to which no way was calculated."]}}]}}, "inhibitor_on_the_clean_surfaces": {"W(110)": {"cell": "1.13 nm², 64 atoms before the gas, 3×3 k-points and 510 eV", "whole_molecule": {"held_by": "6 bonds between its C and the face's W", "shortest_distances_Å": {"its C to the face's W": 2.14}, "its_most_stretched_bond": "C–C, by 18%", "bader_charge_of_the_bound_molecule_e": -1.23, "binding_energy_eV": {"r²SCAN+rVV10": -5.03, "rev-vdW-DF2": -4.49, "optB88-vdW": -4.3, "spread": "0.73 eV (15%)"}, "vibrations": "calculated", "desorption": {"log10_prefactor_per_second_at_250_C": 19.1, "log10_rate_constant_per_second": {"r²SCAN+rVV10": [-40.7, -29.2, -21.5], "rev-vdW-DF2": [-34.2, -24.0, -17.1], "optB88-vdW": [-31.9, -22.2, -15.6], "spread": [8.8, 7.0, 5.9]}}}, "fastest_reaction_by_r²SCAN+rVV10_at_250_C": {"equation": "hexyne → C₆H₉* + H*, by C–H scission", "doubts": ["Some of these results are doubtful; see the notes after them."], "sort": "scission of one of its C–H bonds", "lengths_at_its_top_Å": {"C–H, parting": 1.64}, "bader_charge_of_the_gas's_atoms_at_its_end_e": -1.89, "barrier_eV": {"r²SCAN+rVV10": 0.53, "rev-vdW-DF2": 0.49, "optB88-vdW": 0.55, "spread": "0.06 eV (11%)"}, "top_eV": {"r²SCAN+rVV10": -4.5, "rev-vdW-DF2": -3.99, "optB88-vdW": -3.75, "spread": "0.75 eV (17%)"}, "reaction_energy_eV": {"r²SCAN+rVV10": -5.15, "rev-vdW-DF2": -4.57, "optB88-vdW": -4.35, "spread": "0.80 eV (16%)"}, "vibrations": "calculated", "log10_prefactor_per_second_at_250_C": 13.4, "notes_on_the_results": {"doubts": ["By r²SCAN+rVV10 at 250 °C its H could return within a second, so its rate holds only if that H is carried off.", "Its reaction energy is that of a lower form of the product, to which no way was calculated."]}}, "log10_rate_of_the_fastest_reaction_per_site_per_second": {"r²SCAN+rVV10": [5.5, 5.4, 5.4], "rev-vdW-DF2": [5.5, 5.4, 5.4], "optB88-vdW": [5.5, 5.4, 5.4], "spread": [0.0, 0.0, 0.0]}}, "Si₃N₄": {"cell": "1.16 nm², 105 atoms before the gas, 1×1 k-points and 510 eV", "whole_molecule": {"held_by": "no bond or hydrogen bond, going by distances", "shortest_distances_Å": {"its C to the face's H": 2.4}, "bader_charge_of_the_bound_molecule_e": 0.0, "binding_energy_eV": {"r²SCAN+rVV10": -0.74, "rev-vdW-DF2": -0.69, "optB88-vdW": -0.89, "HSE06-D3(BJ)": -0.83, "ωB97M-V": -0.82, "spread": "0.20 eV (27%)"}, "vibrations": "calculated", "desorption": {"log10_prefactor_per_second_at_250_C": 16.9, "log10_rate_constant_per_second": {"r²SCAN+rVV10": [9.3, 10.7, 11.7], "rev-vdW-DF2": [9.9, 11.2, 12.1], "optB88-vdW": [7.5, 9.3, 10.5], "HSE06-D3(BJ)": [8.3, 9.9, 11.0], "ωB97M-V": [8.4, 10.0, 11.1], "spread": [2.4, 1.9, 1.6]}}}, "fastest_reaction_by_r²SCAN+rVV10_at_250_C": {"equation": "N–H* + hexyne → N–(hexyne·H)*", "doubts": ["Some of these results are doubtful; see the notes after them."], "sort": "addition of the face's N–H across its C≡C bond", "lengths_at_its_top_Å": {"N–H, parting": 1.05, "H–C, forming": 1.93, "C–N, forming": 1.87}, "bader_charge_of_the_gas's_atoms_at_its_end_e": 0.39, "barrier_eV": {"r²SCAN+rVV10": 1.89, "rev-vdW-DF2": 1.79, "optB88-vdW": 1.88, "HSE06-D3(BJ)": 1.98, "ωB97M-V": 2.16, "spread": "0.37 eV (20%)"}, "top_eV": {"r²SCAN+rVV10": 1.15, "rev-vdW-DF2": 1.1, "optB88-vdW": 0.99, "HSE06-D3(BJ)": 1.15, "ωB97M-V": 1.34, "spread": "0.35 eV (30%)"}, "reaction_energy_eV": {"r²SCAN+rVV10": -1.73, "rev-vdW-DF2": -1.67, "optB88-vdW": -1.76, "HSE06-D3(BJ)": -1.84, "ωB97M-V": -1.67, "spread": "0.17 eV (10%)"}, "vibrations": "calculated", "log10_prefactor_per_second_at_250_C": 11.1, "notes_on_the_results": {"doubts": ["Its reaction energy is that of a lower form of the product, to which no way was calculated."]}}, "log10_rate_of_the_fastest_reaction_per_site_per_second": {"r²SCAN+rVV10": [-15.0, -12.3, -10.4], "rev-vdW-DF2": [-14.4, -11.8, -10.0], "optB88-vdW": [-13.1, -10.7, -9.0], "HSE06-D3(BJ)": [-15.0, -12.3, -10.4], "ωB97M-V": [-17.3, -14.0, -11.8], "spread": [4.2, 3.3, 2.8]}, "other_reactions": [{"equation": "hexyne → C₆H₁₀*, with new covalent bonds", "doubts": ["Some of these results are doubtful; see the notes after them."], "r²SCAN+rVV10": {"top_eV": 1.26, "reaction_energy_eV": -1.77}, "notes_on_the_results": {"doubts": ["Bonds changed as its surface was relaxed, so that may differ from its description.", "Its reaction energy is that of a lower form of the product, to which no way was calculated."]}}]}}, "inhibitor_layers": {"W(110)": {"form": "a layer of C₆H₉ from hexyne, held by C–W bonds (hexyne → C₆H₉* + ½ H₂)", "molecules_in_the_cell": 5, "molecules_per_nm2": 3.4, "height_Å": 4.8, "bonds_to_the_face": {"C–W": {"for_each_molecule": 7.0, "mean_Å": 2.26}}, "share_of_the_face_hidden_from_above": 0.96, "widest_opening_from_above_Å": 1.0, "widest_opening_with_one_missing_Å": 3.5, "energy_of_adding_the_first_eV": {"r²SCAN+rVV10": -4.07, "rev-vdW-DF2": -3.72, "optB88-vdW": -3.58, "spread": "0.49 eV (12%)"}, "loss_by_H₂": {"equation": "C₆H₉* + H₂ → hexyne + H*", "doubts": ["Some of these results are doubtful; see the notes after them."], "top_eV": {"rev-vdW-DF2": 0.49, "optB88-vdW": 0.47}, "note": "In r²SCAN+rVV10 its top is crossed far faster than this, and the rate is set by the escape of what leaves.", "reaction_energy_with_the_by_product_adsorbed_eV": {"rev-vdW-DF2": -1.12, "optB88-vdW": -1.06}, "reaction_energy_with_the_by_product_in_the_gas_eV": {"r²SCAN+rVV10": 2.86, "rev-vdW-DF2": 2.62, "optB88-vdW": 2.58, "spread": "0.28 eV (10%)"}, "vibrations": "calculated", "log10_rate_per_molecule_per_second": {"rev-vdW-DF2": [-26.2, -17.3, -11.8], "optB88-vdW": [-24.6, -16.1, -11.3]}, "notes_on_the_results": {"doubts": ["Its path passes through a minimum at -1.36 eV in r²SCAN+rVV10, and its rate includes the wait there, with another state's vibrations standing in for that minimum's.", "A stretch of its way has no located saddle, and a higher one may lie there.", "Its saddle is very loose, or another motion's.", "The layer is crowded, in that its weakest molecule gains 1.1 eV less than a lone one in r²SCAN+rVV10. Any one molecule's loss can relieve that, so a fast loss may only thin the layer."]}}}, "Si₃N₄": {"no_layer": "No layer was built, since by r²SCAN+rVV10 the whole molecule leaves within a second even at 100 °C, and no reaction that was found would leave a lasting product within an hour at 1 kPa and up to 400 °C."}}, "precursor_on_a_full_layer": {"W(110)": {"cell": "1.48 nm², with 159 atoms in the slab and its layer, 2×2 k-points and a cutoff of 540 eV", "not_searched": ["No attack on the inhibitor was searched, since none of the usual sorts suits it and this precursor."], "whole_molecule": {"held_by": "no bond or hydrogen bond, going by distances", "shortest_distances_Å": {"its C to an inhibitor's H": 2.62}, "height_of_its_Mo_above_the_undisturbed_layer's_highest_heavy_atom_Å": 3.4, "bader_charge_of_the_bound_molecule_e": -0.03, "binding_energy_eV": {"r²SCAN+rVV10": -0.48, "rev-vdW-DF2": -0.36, "optB88-vdW": -0.54, "spread": "0.18 eV (38%)"}, "vibrations": "estimated", "desorption": {"log10_prefactor_per_second_at_250_C": 16.4, "log10_rate_constant_per_second": {"r²SCAN+rVV10": [12.0, 12.8, "at once"], "rev-vdW-DF2": ["at once", "at once", "at once"], "optB88-vdW": [11.3, 12.3, 12.9]}}}, "fastest_reaction_by_r²SCAN+rVV10_at_250_C": {"doubts": ["Some of these results are doubtful; see the notes after them."], "sort": "scission of its Mo–CO bond", "lengths_at_its_top_Å": {"Mo–C, parting": 2.6}, "reaction_energy_eV": {"r²SCAN+rVV10": 0.4, "rev-vdW-DF2": 0.78, "optB88-vdW": 0.77, "spread": "0.38 eV (95%)"}, "vibrations": "estimated", "log10_prefactor_per_second_at_250_C": 7.6, "notes_on_the_results": {"doubts": ["A constrained structure stands in for its transition state, so its rate is rough.", "Its top is a structure with its reacting bonds held near the proposed lengths, since DFT's own scan from there met no smooth crest (a tenth of such scans rose by over 0.2 eV and then fell).", "Other bonds changed too, or an inhibitor was pushed up, and the energies include that.", "DFT only partly relaxed its top, which leaves that too high."]}}}}, "precursor_on_a_layer_with_one_molecule_missing": {"W(110)": {"cell": "1.48 nm², with 144 atoms in the slab and its layer, 2×2 k-points and a cutoff of 540 eV", "doubts": ["Some of these results are doubtful; see the notes after them."], "whole_molecule": {"held_by": "bonding of its C to the face's W, bonding of its O to the face's W and bonding of its Mo to the face's W", "height_of_its_Mo_above_the_undisturbed_layer's_highest_heavy_atom_Å": -1.6, "bader_charge_of_the_bound_molecule_e": -3.73, "binding_energy_eV": {"r²SCAN+rVV10": -4.04, "rev-vdW-DF2": -3.39, "optB88-vdW": -3.16, "spread": "0.88 eV (22%)"}, "vibrations": "estimated", "desorption": {"log10_prefactor_per_second_at_250_C": 21.2, "log10_rate_constant_per_second": {"r²SCAN+rVV10": [-26.2, -17.1, -11.0], "rev-vdW-DF2": [-10.9, -5.8], "optB88-vdW": [-15.8, -8.7, -3.9]}}}, "reactions": "No further reaction was searched, since in the learned potential the precursor reacts freely with the face itself. The products of scission of its Mo–CO bond didn't keep their bonds as DFT relaxed them.", "notes_on_the_results": {"doubts": ["It counts as whole here, but has taken so much charge from the surface that it has all but reacted."]}}}, "comparison": {"about": "These are calculated steps on ideal slabs, and no forecast of whether or where a film grows, even where the methods agree. A rule that we built on such steps called 22 of 50 published cases of selective deposition rightly (44%), where always saying “no selectivity” gets 25. What follows comes from the same states as the rates above. The precursor's uptake is how often an empty site gains it for at least a second. Where the bound molecule stays that long, every collision is assumed to count, less any that a calculated saddle before that state turns back. Otherwise it's the collisions times the chance of its likeliest reaction that leaves its central atom there. It has a range where a product can fall back or carry that atom off, or where the whole molecule, if it ignored its neighbours, would fill most sites but leaves within a second, as the further step that uses that state up takes a second or no time. Where r²SCAN+rVV10 has a by-product leave within that second, its calculated exit is the further step, and gives no range. By our own criterion the inhibitor stays where a lone molecule takes the layer's form within 100 s at 100 Pa, and then can't return to the gas within a second. A form that loses an H to a metal, or an acidic one to a bare metallic nitride's N or a metal's adsorbed O (whose hop to the metal is assumed), stays instead unless it's over 0.2 eV uphill in free energy, with that H adsorbed or gone as H₂ at 0.1 Pa, and always where we lack the H's energy. The layer is then taken to be complete, unless heat removes one of its molecules, or takes one over the top of a scission on a metal (other than a β hydrogen's), within a second, which may only thin it, and the precursor then has no rate. Nor has it where a form that wouldn't last crosses such a top, or loses one of two fragments other than H, sooner than it returns to the gas. Otherwise, where no form stays the surface is taken to be clean, though a few molecules may still break there, and where only another form does, whose layer wasn't calculated, the precursor has no rate. A layer is full by our own cut-off on what a further molecule gains, and a missing molecule's site is as it was before the inhibitor came. Further bonds, cross-links and reactions of a molecule's leftover ligands are left out, and only a few sorts of loss were searched. A form that has given off a by-product is assumed not to return, though on a hydroxylated oxide it might, by taking a neighbouring OH's proton.", "the_inhibitor's_fate": {"W(110)": {"note": "These leave out its decomposition, which has no calculated rate.", "r²SCAN+rVV10": ["stays unless it decomposes", "stays unless it decomposes", "stays unless it decomposes"], "rev-vdW-DF2": ["stays unless it decomposes", "stays unless it decomposes", "stays unless it decomposes"], "optB88-vdW": ["stays unless it decomposes", "stays unless it decomposes", "stays unless it decomposes"]}, "Si₃N₄": {"r²SCAN+rVV10": ["reacts too slowly to stay", "reacts too slowly to stay", "reacts too slowly to stay"], "rev-vdW-DF2": ["reacts too slowly to stay", "reacts too slowly to stay", "reacts too slowly to stay"], "optB88-vdW": ["reacts too slowly to stay", "reacts too slowly to stay", "reacts too slowly to stay"], "HSE06-D3(BJ)": ["reacts too slowly to stay", "reacts too slowly to stay", "reacts too slowly to stay"], "ωB97M-V": ["reacts too slowly to stay", "reacts too slowly to stay", "reacts too slowly to stay"]}}, "log10_of_the_precursor's_uptake_on_W(110)_over_that_on_Si₃N₄": {"without the inhibitor": {"r²SCAN+rVV10": [11.8, 10.3, 9.3], "rev-vdW-DF2": [13.2, 11.5, 10.3], "optB88-vdW": [10.4, 9.2, 8.4], "spread": [2.8, 2.3, 1.9]}}, "at_250_C": {"the inhibitor": "By r²SCAN+rVV10, on W(110) the inhibitor stays unless it decomposes, and on Si₃N₄ it reacts too slowly to stay. On W(110) no rate is given for the layer's loss by heat.", "without the inhibitor": "By r²SCAN+rVV10, on W(110) the precursor binds by 5.5 eV and stays, and is assumed to be taken up at every collision, which is an upper limit, as any barrier on its way in is left out. On W(110) its bound state already has a bond far longer than in the gas, and so is partly reacted. On Si₃N₄ the precursor is taken up by reacting (Mo(CO)₆ → Mo(CO)₅* + CO), at about 10^-6 s⁻¹. Its calculated uptake is at least tenfold faster on W(110) by all 3 methods."}}, "run_times": {"about": "Measured hours of all the calculations that this pair draws on, most of which other records share. A card is a GPU.", "programs": ["dft", "dft", "PET-MAD-S 1.6.0", "simple-dftd3 1.7"], "r²SCAN+rVV10": {"core_hours": 832.21}, "rev-vdW-DF2": {"core_hours": 82.3}, "optB88-vdW": {"core_hours": 101.5}, "HSE06-D3(BJ)": {"core_hours": 1.06, "card_hours": 0.09}, "ωB97M-V": {"core_hours": 1.76, "card_hours": 0.16}, "searches, and other runs": {"core_hours": 253.4, "card_hours": 0.15}}}